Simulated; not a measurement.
{"material": "amorphous SiO₂/largely crystalline HfO₂ with an oxide layer of 75% B and 25% Nb", "family": "dipole layers between amorphous silica and largely crystalline hafnia", "design": {"dopant": "Nb", "codopant": "B", "share": 75}, "added_cations_1e14_per_cm2": {"B": 5.44, "Nb": 1.81}, "method": "Learned potentials made this structure. NEP89 quenched the two films, and PET-MAD relaxed them, and then, with every mass set to 25 u, melted the middle of the stack at 5000 K, held it at 3200 K for 4.5 ps, cooled it to 1400 K in 9 ps and then to 100 K, and relaxed it. r²SCAN at 500 eV (PAW, Γ point, dipole correction) then relaxed it for up to 12 steps, towards 0.12 eV/Å. Atoms tagged 0 stayed where the potentials put them, and those tagged 2 moved as one body. The undoped stacks' and crystalline oxides' values were calculated beforehand in the DFT code, with the same PAW files. A threshold shift is the vacuum step of a blank, which is the same stack with a layer of HfO₂, less this stack's.", "check_against_measurements": "This method missed its check: for six elements, differences between mean shifts were 0.32 V off, where 0.25 was allowed and predicting no change gives 0.44. That supports a large change's direction, and not its size. The other quantities are unchecked. No measured shift was compared for B. No measured shift was compared for Nb.", "limits": "There is no silicon channel, gate metal or fixed charge, and the layer was put at the interface by hand. The potentials have no explicit long-range electrostatics. PET-MAD's energies favour large dipoles more than r²SCAN's do, so it probably exaggerates differences between layers. The slab's free faces can set its gap. The melt's height is fixed by an assumed volume for each oxide, which the added thickness mostly repeats.", "note": "This is one small glass. Its step scatters from glass to glass by 0.6 to 1.2 V, depending on the layer, so only the mean of many is a prediction. A state's shares are as the DFT code divides it among the atoms, and another division would give other shares.", "zero_of_the_shifts": "The blank only adds HfO₂ to HfO₂, which should shift nothing, yet its vacuum step lies 0.26 ± 0.05 V from that of the stack with no layer, for an unknown cause. So the zero of these shifts is unsure by about that much, and those from the blank were mostly more negative than the measured ones. This layer's mean shift is negative from the blank and positive from the stack with no layer, so the calculation doesn't show which way it moves a threshold.", "threshold_shift_of_all_cells_V": {"mean": -0.099, "standard_error": 0.079, "cells": 126, "mean_from_the_stack_with_no_layer": 0.168}, "r2SCAN": {"vacuum_step_hafnia_less_silica_eV": -2.715, "slab_gap_eV": 2.932, "highest_filled_state_shares": {"O": 0.95, "Si": 0.01, "Hf": 0.02, "B": 0.02, "Nb": 0.0}, "lowest_empty_state_shares": {"O": 0.35, "Si": 0.0, "Hf": 0.13, "B": 0.0, "Nb": 0.52}, "threshold_shift_V": 1.122, "largest_force_left_eV_per_angstrom": 0.114, "dopants": {"B": {"effective_coordination_number": 3.13, "oxygen_bond_angstrom": 1.386, "share_of_its_oxygens_on_Si": 0.39, "share_of_its_oxygens_on_Hf": 0.5}, "Nb": {"effective_coordination_number": 4.34, "oxygen_bond_angstrom": 1.909, "share_of_its_oxygens_on_Si": 0.0, "share_of_its_oxygens_on_Hf": 0.89}}, "Si_O_Si_bridges": 41, "oxygens_on_one_Si": 13, "O_O_bonds": 0}, "structure_from_the_learned_potentials": {"cell_angstrom": [10.5, 10.5, 29.0], "elements": "O O O Si O Si O Si O O O Si Si O Si O Si O O Si O O O Si Si O O O Si Si O Si O Si O Si O Si O Si O O Si O Si O O O O Si O O O O O O O O O O Si O Si O Si O O O O O Si O O O O O Hf O Hf Hf Hf Hf O O O O Hf O O Hf O O Hf O O Hf O O Hf O O O Hf O O O O Hf O Hf Hf O O O Hf O Hf O Hf O Hf O O Hf O O O O O O O O O O Hf Hf O Hf O Hf O O Hf O O O O O B O B O O B Nb Nb B O B O O O O O B O", "tags": "0001011001011100000101101101110001101010100110110100101011000011010100011111211122112121222222122211211121212212221112121112222121121121221221121111111111111111111111", "positions_angstrom": [[5.747, 2.725, 7.702], [1.735, 3.892, 5.733], [0.318, 4.396, 7.88], [6.363, 2.938, 9.204], [6.294, 5.914, 7.562], [3.746, 3.581, 10.856], [3.729, 2.16, 11.62], [0.259, 4.372, 6.252], [9.318, 0.576, 5.471], [9.412, 4.847, 12.721], [5.131, 6.697, 5.466], [0.158, 7.659, 11.86], [1.171, 4.711, 9.26], [4.064, 0.968, 14.662], [8.843, 1.992, 6.132], [10.344, 5.91, 5.849], [7.461, 5.685, 8.664], [9.013, 8.357, 6.111], [1.593, 8.544, 7.835], [6.894, 8.267, 10.419], [6.5, 4.325, 5.511], [5.655, 8.905, 9.632], [0.701, 8.724, 12.943], [5.953, 2.95, 6.113], [1.604, 7.864, 9.321], [8.145, 0.717, 12.214], [3.918, 0.04, 8.698], [2.522, 3.939, 9.804], [0.381, 4.783, 12.01], [4.204, 8.956, 9.022], [9.634, 3.344, 5.642], [9.035, 6.769, 6.313], [1.346, 0.962, 8.504], [2.805, 4.434, 13.453], [6.838, 1.09, 14.198], [6.416, 5.857, 5.932], [0.389, 8.234, 10.347], [2.049, 9.017, 6.353], [7.028, 1.611, 9.916], [10.226, 0.905, 8.535], [7.253, 6.746, 9.894], [4.352, 7.884, 7.805], [3.193, 3.701, 6.461], [1.588, 6.266, 9.112], [6.715, 4.325, 13.386], [0.735, 9.336, 5.495], [3.004, 8.394, 9.97], [3.7, 4.704, 12.106], [9.304, 1.963, 7.701], [8.146, 0.566, 10.601], [8.743, 6.346, 7.886], [9.842, 10.011, 7.808], [1.37, 3.858, 12.893], [4.4, 3.028, 5.548], [9.094, 7.162, 12.12], [3.531, 5.275, 6.942], [5.144, 3.639, 10.016], [0.614, 7.094, 14.65], [7.236, 1.981, 5.796], [2.794, 10.474, 6.46], [9.833, 9.723, 6.208], [7.792, 6.409, 5.358], [3.435, 2.179, 15.513], [2.266, 8.77, 14.803], [3.943, 6.858, 6.568], [9.625, 0.969, 10.035], [7.516, 4.09, 8.981], [0.115, 4.38, 10.463], [2.828, 7.73, 5.755], [3.059, 2.506, 7.583], [2.815, 0.906, 7.813], [7.979, 9.478, 10.247], [3.334, 0.761, 18.858], [6.222, 3.148, 12.516], [0.463, 3.424, 18.02], [1.02, 6.276, 11.972], [0.476, 5.623, 23.212], [7.894, 9.047, 17.607], [4.196, 8.444, 15.42], [7.386, 9.791, 19.436], [2.227, 8.287, 22.107], [7.475, 5.624, 23.212], [7.797, 3.481, 17.812], [1.69, 6.283, 16.59], [7.476, 6.876, 21.628], [7.771, 6.227, 19.277], [9.225, 8.287, 22.11], [8.048, 6.387, 16.571], [7.474, 4.152, 21.824], [5.722, 3.036, 22.114], [0.474, 9.402, 21.824], [9.224, 4.476, 23.639], [7.477, 0.371, 23.218], [7.473, 1.625, 21.636], [5.564, 9.639, 16.055], [0.475, 0.37, 23.218], [5.73, 9.724, 23.639], [2.225, 4.473, 23.641], [9.319, 2.066, 18.107], [5.367, 10.216, 12.214], [7.478, 9.404, 21.821], [5.047, 6.696, 15.875], [7.298, 4.246, 19.488], [6.479, 0.734, 18.036], [5.72, 1.668, 23.59], [5.893, 5.623, 20.507], [2.223, 6.916, 23.579], [0.615, 4.619, 19.588], [5.725, 6.918, 23.582], [3.974, 5.623, 23.21], [2.132, 2.157, 17.934], [3.972, 4.15, 21.822], [9.223, 9.722, 23.642], [9.227, 1.666, 23.59], [5.041, 1.452, 12.999], [8.813, 1.166, 16.538], [7.363, 10.39, 15.956], [2.222, 1.663, 23.592], [6.325, 5.455, 16.48], [5.722, 4.478, 23.636], [0.263, 9.781, 19.519], [5.68, 0.045, 20.302], [4.756, 8.353, 13.552], [2.223, 3.033, 22.117], [0.475, 6.875, 21.626], [3.975, 6.876, 21.626], [2.228, 9.721, 23.637], [3.637, 3.377, 14.378], [9.228, 6.916, 23.584], [8.941, 0.586, 19.501], [2.514, 5.673, 14.446], [0.475, 1.623, 21.635], [9.117, 8.536, 19.948], [10.477, 6.194, 18.704], [9.223, 3.035, 22.115], [4.139, 4.956, 19.747], [3.972, 1.624, 21.634], [5.728, 8.287, 22.107], [9.246, 3.616, 20.008], [3.977, 0.37, 23.217], [3.98, 9.403, 21.823], [5.572, 3.049, 19.946], [8.991, 7.358, 17.963], [0.475, 4.15, 21.824], [1.894, 1.989, 15.974], [6.422, 8.102, 11.943], [6.252, 7.998, 19.983], [2.457, 3.455, 19.814], [7.804, 0.35, 13.497], [0.677, 0.878, 18.411], [8.616, 5.962, 12.552], [4.06, 2.503, 17.025], [6.531, 4.22, 14.936], [6.818, 6.735, 20.249], [5.058, 1.267, 19.132], [1.89, 7.47, 18.136], [1.591, 6.322, 15.24], [5.369, 4.916, 18.183], [1.216, 8.272, 14.15], [8.3, 9.83, 14.253], [3.27, 8.324, 17.436], [7.284, 5.715, 12.845], [1.856, 8.556, 19.883], [0.254, 8.603, 17.836], [5.494, 8.888, 12.58], [2.489, 5.934, 19.262]]}, "structure_after_r2SCAN": {"cell_angstrom": [10.5, 10.5, 29.0], "elements": "O O O Si O Si O Si O O O Si Si O Si O Si O O Si O O O Si Si O O O Si Si O Si O Si O Si O Si O Si O O Si O Si O O O O Si O O O O O O O O O O Si O Si O Si O O O O O Si O O O O O Hf O Hf Hf Hf Hf O O O O Hf O O Hf O O Hf O O Hf O O Hf O O O Hf O O O O Hf O Hf Hf O O O Hf O Hf O Hf O Hf O O Hf O O O O O O O O O O Hf Hf O Hf O Hf O O Hf O O O O O B O B O O B Nb Nb B O B O O O O O B O", "tags": "0001011001011100000101101101110001101010100110110100101011000011010100011111211122112121222222122211211121212212221112121112222121121121221221121111111111111111111111", "positions_angstrom": [[5.747, 2.725, 7.702], [1.735, 3.892, 5.733], [0.318, 4.396, 7.88], [6.347, 2.961, 9.192], [6.294, 5.914, 7.562], [3.725, 3.711, 10.809], [3.642, 2.31, 11.6], [0.259, 4.372, 6.252], [9.318, 0.576, 5.471], [9.399, 4.983, 12.71], [5.131, 6.697, 5.466], [0.068, 7.795, 11.771], [1.142, 4.762, 9.245], [3.984, 1.264, 14.548], [8.843, 1.992, 6.132], [10.344, 5.91, 5.849], [7.461, 5.685, 8.664], [9.013, 8.357, 6.111], [1.593, 8.544, 7.835], [6.886, 8.277, 10.401], [6.5, 4.325, 5.511], [5.652, 8.903, 9.606], [0.552, 8.9, 12.85], [5.953, 2.95, 6.113], [1.595, 7.903, 9.316], [8.132, 0.755, 12.156], [3.918, 0.04, 8.698], [2.511, 4.023, 9.763], [0.362, 4.925, 11.995], [4.197, 8.957, 9.012], [9.634, 3.344, 5.642], [9.035, 6.769, 6.313], [1.346, 0.962, 8.504], [2.81, 4.708, 13.402], [6.731, 1.18, 14.043], [6.416, 5.857, 5.932], [0.351, 8.347, 10.273], [2.049, 9.017, 6.353], [6.996, 1.619, 9.886], [10.226, 0.905, 8.535], [7.239, 6.75, 9.894], [4.352, 7.884, 7.805], [3.193, 3.701, 6.461], [1.534, 6.314, 9.11], [6.68, 4.372, 13.22], [0.735, 9.336, 5.495], [3.002, 8.396, 9.975], [3.708, 4.87, 12.038], [9.304, 1.963, 7.701], [8.126, 0.581, 10.552], [8.743, 6.346, 7.886], [9.842, 10.011, 7.808], [1.385, 4.068, 12.907], [4.4, 3.028, 5.548], [9.014, 7.265, 12.012], [3.531, 5.275, 6.942], [5.123, 3.697, 9.975], [0.451, 7.256, 14.536], [7.236, 1.981, 5.796], [2.794, 10.474, 6.46], [9.833, 9.723, 6.208], [7.792, 6.409, 5.358], [3.383, 2.465, 15.414], [2.1, 8.928, 14.727], [3.943, 6.858, 6.568], [9.617, 0.977, 10.028], [7.516, 4.09, 8.981], [0.107, 4.445, 10.473], [2.828, 7.73, 5.755], [3.059, 2.506, 7.583], [2.815, 0.906, 7.813], [7.969, 9.488, 10.23], [3.042, 1.018, 18.748], [6.189, 3.187, 12.366], [0.232, 3.696, 17.801], [0.957, 6.433, 11.919], [0.232, 5.948, 22.986], [7.676, 9.282, 17.43], [4.05, 8.475, 15.233], [7.127, 10.097, 19.225], [1.984, 8.612, 21.882], [7.231, 5.948, 22.986], [7.544, 3.838, 17.584], [1.525, 6.456, 16.468], [7.233, 7.2, 21.403], [7.516, 6.538, 19.059], [8.982, 8.611, 21.885], [7.957, 6.574, 16.359], [7.23, 4.476, 21.599], [5.479, 3.361, 21.889], [0.231, 9.727, 21.599], [8.98, 4.8, 23.414], [7.233, 0.696, 22.992], [7.23, 1.95, 21.411], [5.346, 9.757, 15.826], [0.232, 0.695, 22.993], [5.486, 10.049, 23.414], [1.982, 4.798, 23.416], [9.068, 2.361, 17.884], [5.289, 10.286, 12.059], [7.234, 9.729, 21.595], [5.023, 6.783, 15.641], [7.049, 4.566, 19.293], [6.238, 0.972, 17.782], [5.477, 1.992, 23.365], [5.643, 5.941, 20.308], [1.98, 7.24, 23.354], [0.388, 4.882, 19.365], [5.482, 7.243, 23.356], [3.73, 5.948, 22.985], [1.884, 2.4, 17.77], [3.728, 4.475, 21.596], [8.98, 10.047, 23.417], [8.983, 1.99, 23.365], [4.982, 1.514, 12.857], [8.541, 1.447, 16.351], [7.128, 10.575, 15.821], [1.979, 1.988, 23.367], [6.29, 5.545, 16.289], [5.479, 4.802, 23.411], [0.02, 10.05, 19.275], [5.44, 0.404, 20.051], [4.518, 8.464, 13.347], [1.98, 3.358, 21.891], [0.231, 7.2, 21.401], [3.732, 7.201, 21.401], [1.984, 10.046, 23.412], [3.636, 3.758, 14.437], [8.984, 7.241, 23.358], [8.7, 0.876, 19.269], [2.475, 6.014, 14.311], [0.231, 1.948, 21.409], [8.889, 8.837, 19.74], [10.246, 6.467, 18.533], [8.98, 3.36, 21.89], [3.929, 5.23, 19.509], [3.729, 1.949, 21.409], [5.484, 8.612, 21.882], [8.998, 3.897, 19.784], [3.734, 0.695, 22.992], [3.736, 9.728, 21.598], [5.327, 3.348, 19.718], [8.792, 7.616, 17.744], [0.232, 4.475, 21.599], [1.82, 2.326, 15.811], [6.358, 8.164, 11.924], [5.998, 8.316, 19.77], [2.22, 3.722, 19.589], [7.733, 0.408, 13.411], [0.408, 1.154, 18.151], [8.573, 6.054, 12.453], [3.976, 2.65, 16.984], [6.537, 4.286, 14.772], [6.563, 7.053, 20.029], [4.783, 1.588, 18.835], [1.7, 7.715, 17.967], [1.466, 6.531, 15.113], [5.175, 5.209, 17.98], [1.05, 8.442, 14.052], [8.178, 9.907, 14.217], [3.147, 8.46, 17.296], [7.238, 5.75, 12.654], [1.63, 8.865, 19.67], [0.062, 8.864, 17.616], [5.371, 8.963, 12.444], [2.233, 6.197, 19.13]]}, "run_times": ["melt and quench of 2 cells with the learned potential PET-MAD, 64 runs (166 atoms): 2,622 to 7,358 s each on 4 vCPUs (AMD EPYC, Intel Xeon).", "r²SCAN relaxation, 128 runs (166 atoms): 108 to 1,376 s each on 16 vCPUs (AMD EPYC, Intel Xeon).", "HSE06 single point, 4 runs (166 atoms): 600 to 848 s each on 16 vCPUs (AMD EPYC, Intel Xeon)."]}